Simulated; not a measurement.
{"formula": "LaAgCd", "space_group": "P-6m2", "property": "optical response and colour of a metal", "method": {"name": "r²SCAN", "program": "dft", "known_error": "In our tests on 21 metals, its reflectance near 633 nm missed the measured one by 4 percentage points in the median, but by 19 to 28 in copper, TiN and AuAl₂, and in an earlier test by 38 in VN."}, "notes": ["The spectrum is that of independent particles, without local fields or spin–orbit coupling. The free electrons' damping isn't calculated, but taken as 0.1 eV. The transitions between bands are smeared by 0.1 eV, and their lifetimes, which would smooth peaks and dips, are left out.", "A reflectance is a flat surface's at normal incidence, and the colour is that of its mirror reflection in daylight. They and ε are means over polarisations. The film is free-standing and has that mean ε, and the sunlight is AM1.5G. The sphere is far smaller than the wavelength, and a value for a range is a mean over photon energy.", "r²SCAN puts the filled d bands of Ag too high, so any transitions from them begin too low, in a true metal by some tenths of an eV. r²SCAN misplaces the f levels of La, so the transitions from or to them are unreliable.", "The lowest plasmon is taken as the first energy at which ε₁ rises through zero with an ε₂ under 2, or under 5 if that zero is sharp. The strongest peak of energy loss can lie far higher."], "structure": {"cell": {"a": 4.966, "c": 3.584}, "sites": [["La", "1a", 0, 0, 0], ["Ag", "1d", "1/3", "2/3", 0.5], ["Cd", "1f", "2/3", "1/3", 0.5]], "relaxed_in": "r²SCAN", "starting_structure": "a calculated one from the Alexandria database"}, "values": {"unscreened_plasma_energy_of_free_electrons_eV": 3.96, "least_unscreened_plasma_energy_over_polarisations_eV": 3.56, "polarisation_of_plasmon_and_onset": "across c", "lowest_plasmon_eV": 3.83, "interband_onset_eV": null, "width_of_clear_window_above_plasmon_eV": 0.0, "reflectance_percent": {"450 nm": 48, "550 nm": 66, "633 nm": 71, "650 nm": 72}, "permittivity_at_633_nm": {"ε1": -13, "ε2": 13}, "interband_ε2": {"0.5 eV": 68, "0.75 eV": 64, "1 eV": 43, "1.25 eV": 34, "1.5 eV": 24, "2 eV": 12, "3 eV": 7.8, "5 eV": 4.8}, "plasmonic_quality_−ε1/ε2_at_633_nm": 1.0, "colour_CIELAB": {"L*": 84, "a*": 2, "b*": 14, "C*": 14}, "sunlight_absorbed_by_an_opaque_piece_percent": 34, "daylight_through_a_10_nm_film_percent": 38, "width_of_hyperbolic_range_eV": 0.0, "absorption_of_a_small_sphere_in_water_um2_per_um3": {"400 to 700 nm": 28, "700 to 1350 nm": 4.3}, "mean_interband_ε2_from_800_to_2500_nm": 47}, "ground_state": {"method": "r²SCAN", "program": "dft", "energy_above_hull_meV_per_atom": 0, "magnetic_order": "none"}, "notes_on_the_results": {"notes": ["The free electrons' plasma energy is 3.96 eV (4.1 across c and 3.6 along c). The plasmon is given for light polarised across c, where the crystal conducts best. With the transitions between bands, the lowest plasmon lies at 3.83 eV, where that polarisation's ε₁ rises through zero and ε₂, with the free electrons' part, is 3.6. With such a loss a zero counts only if its width is under a fifth of its energy, and this one's width is 0.69 eV. By axis, the lowest plasmons are: 3.83 eV across c and none under 8 eV (a zero at 0.40 eV is too damped) along c.", "Up to 8 eV, the mean ε₂ of the transitions between bands has local peaks of 74 at 0.6 eV and 6.6 at 5.8 eV. For light polarised across c, the ε₂ of the transitions between bands is already over 1 at 0.3 eV, the lowest energy that is looked at, so no onset is given. It is over 1 at the plasmon, so no clear window, in which it would stay under 1, opens there.", "At 633 nm, depending on the polarisation, it reflects 69% across c and 74% along c, a contrast of 5 points.", "Between 0.5 and 5 eV, a small sphere of it in water absorbs with its most prominent peak at 4.42 eV, where its cross-section for each volume is 84 μm² per μm³ and ε is −2.7 + 3.2i for the polarisation that absorbs most. The sphere's plasmon needs ε₁ near −3.5 and a small ε₂.", "From 3.83 eV to 5.72 eV, ε₁ is negative for one polarisation and positive for another, and that is the widest of several such stretches. But to count as hyperbolic it has to be larger in size than ε₂ in both, and no such range is 0.05 eV wide. Within that stretch it comes nearest at 4.04 eV, where ε is 1.7 + 4.6i across c and −4.8 + 4.8i along c."]}, "run_times": {"this_property": ["r²SCAN single point with independent-particle optics (3 atoms, 972 k-points, 60 bands, k·p interpolation between the k-points): 51 s on 4 vCPUs (Intel Xeon)."]}}